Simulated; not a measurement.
{"formula": "SmCoIn5", "space_group": "P4/mmm", "property": "orbital make-up of the electronic states", "method": {"name": "r²SCAN, with Löwdin's projections of the states", "program": "our DFT code", "known_error": "In our tests on 61 crystals, our DFT code and VASP agreed within 0.05 eV on a centre and 1 point on a share nine times in ten, but another choice of orbitals often changes a share by 10 to 60% of itself, and typically moves a centre by 0.1 eV, or by 0.3 for an early metal's d and 0.7 for a metal's p."}, "notes": ["Our DFT code projects the states on free atoms' orbitals, made orthogonal by Löwdin's method, and our own script averages over energy, so counts and shares are approximate.", "A shell's centre is the mean energy of the middle 80% of its filled states, over all its element's atoms, and its marks are the means around their 10% and 90% points. Its count includes its share of the bonds, so a formally empty shell has one too.", "Energies are from the Fermi level, and states are counted down to −12 eV, or −17 for Sm 5d, In 5s and In 5p. A shell may have gaps between its marks, so its centre is a mean and needn't be a level. Weight in a distant band can pull a mark far out, and the centre too.", "Densities of states are of both spins, and are converged to about 5%, except beside narrow peaks and in dips. Those at the Fermi level are averaged over about 0.1 eV, so beside a steep edge they take in its tail.", "The rest of the states lies in shells that aren't named, such as most elements' outer s, or in no orbital, as between the atoms. Most metals' empty p shells aren't projected on, so their neighbours' counts and shares take in part of that weight.", "The d shell of Sm is wide enough to take in part of the neighbours' states, so its weight in the filled states and at the Fermi level can be too high.", "These states are calculated without spin–orbit coupling, which would split In 5p.", "The remaining notes are on the crystal's structure and ground state.", "Sm is calculated as trivalent, with its 4f electrons held in the core, so their moment and levels are left out. Its PAW file is pslibrary's, regenerated with an added f projector that was set by agreement with VASP.", "r²SCAN puts the magnetic metals Cr, Fe and Co too low in energy beside many of their compounds, so one that has been made can seem unstable, most of all where that element is among its competing phases."], "values": {"filled_shells": {"Sm 5d": {"electrons_per_atom": 2.6, "centre_eV": -2.42, "lower_mark_eV": -6.1, "upper_mark_eV": -0.6}, "Co 3d": {"electrons_per_atom": 8.0, "centre_eV": -1.33, "lower_mark_eV": -2.5, "upper_mark_eV": -0.6}, "In 5s": {"electrons_per_atom": 1.1, "centre_eV": -5.8, "lower_mark_eV": -8.7, "upper_mark_eV": -2.6}, "In 5p": {"electrons_per_atom": 2.0, "centre_eV": -3.29, "lower_mark_eV": -7.5, "upper_mark_eV": -0.9}}, "states_at_the_fermi_level_per_eV_per_atom": 0.31, "mean_states_per_eV_per_atom_in_ranges_from_the_fermi_level": {"−1.5 to 0 eV": 0.77, "−0.3 to 0 eV": 0.33, "0 to 0.3 eV": 0.34, "0 to 1.5 eV": 0.44}, "shares_at_the_fermi_level_percent": {"In 5p": 41, "Co 3d": 31, "Sm 5d": 18, "In 5s": 8, "the rest": 3}, "states_at_the_fermi_level_per_eV_per_atom_of_its_element": {"Sm 5d": 0.38, "Co 3d": 0.67, "In 5s": 0.033, "In 5p": 0.18}}, "structure": {"cell": {"a": 4.564, "c": 7.507}, "sites": [["Sm", "1a", 0, 0, 0], ["Co", "1b", 0, 0, 0.5], ["In", "1c", 0.5, 0.5, 0], ["In", "4i", 0, 0.5, 0.3096]], "relaxed_in": "r²SCAN", "starting_structure": "a calculated one from the Open Quantum Materials Database"}, "ground_state": {"method": "r²SCAN", "program": "our DFT code", "energy_above_hull_meV_per_atom": 1, "magnetic_order_without_4f_moments": "none"}, "notes_on_the_results": {"notes": ["Within 1.5 eV of the Fermi level the density of states, per eV and atom and averaged over about 0.1 eV, is highest (1.89) at −1.05 eV. It stays above half of that from −1.23 to −0.88 eV. Within 1.5 eV of the Fermi level it is lowest (0.31) at +0.10 eV."]}, "run_times": {"this_property": ["Our DFT code, r²SCAN single point with density of states (7 atoms, 320 k-points, 2,025-point k-mesh for the density of states): 39 s on 4 vCPUs (AMD EPYC)."]}}